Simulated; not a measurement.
{"formula": "Ba3Bi2TeO9", "space_group": "P-3c1", "property": "the gap in a hybrid whose exact exchange follows the crystal's screening at every distance", "method": {"name": "a range-separated dielectric-dependent hybrid, starting from the crystal as relaxed in r²SCAN", "program": "dft", "run_in": "DD-RSH-CAM with spin–orbit coupling", "in_general": "DD-RSH-CAM (Chen et al., 2018, Phys. Rev. Materials 2, 073803) has full exact exchange at short range, and at long range a share 1/ε∞, by r²SCAN. Elements beyond Ni bring spin–orbit coupling, except beside some lanthanides. Zero-point motion is omitted. On 37 semiconductors without O or Cu, at measured cells, its mean error was 0.16 eV, and plain HSE06's 0.22. Many oxides' gaps are 0.5 to 1 eV too wide. The DFT code gives the permittivity, the screening and the levels. Our own scripts fit the range, and find the band edges, taking levels between the k-mesh's points from a like hybrid of shorter range."}, "notes": ["The DFT code calculated the crystal as relaxed in r²SCAN, with no atom moved, and made its orbitals self-consistent in the dielectric-dependent hybrid DD-RSH-CAM. Here its share of exact exchange falls from 100% at short range to 20.0% at long range, and the rest is PBE's. The share is half way down when two electrons are 0.36 Å apart."], "structure": {"cell": {"a": 6.212, "c": 14.819}, "sites": [["Ba", "2a", 0, 0, 0.25], ["Ba", "4d", "1/3", "2/3", 0.081], ["Bi", "4d", "1/3", "2/3", 0.3324], ["Te", "2b", 0, 0, 0], ["O", "6f", 0.4459, 0, 0.25], ["O", "12g", 0.0759, 0.2857, 0.9248]], "relaxed_in": "r²SCAN", "starting_structure": "a measured one from the Crystallography Open Database"}, "values": {"band_gap_by_DD-RSH-CAM_in_eV": 2.86, "excess_of_the_least_direct_gap_over_the_band_gap_by_DD-RSH-CAM_in_eV": 0.18, "electronic_permittivity_by_r²SCAN": 5.01, "inverse_range_of_the_screening_in_Å⁻¹": 1.33}, "notes_on_the_results": {"notes": ["The share at long range is the inverse of the electronic permittivity, which by perturbation theory in r²SCAN is 5.01, the mean of the principal values 4.81, 5.11 and 5.11.", "The inverse range, μ = 1.33 Å⁻¹, is fitted to the screening, as calculated at 2044 wavevectors in the random-phase approximation on r²SCAN's bands.", "Band gap in DD-RSH-CAM, with spin–orbit coupling: 2.86 eV, indirect, from a point near k = (0.01, 0.25, 0.11) to Γ. At their nearest, the two edges' k-points lie 0.30 Å⁻¹ apart. The least direct gap is 3.04 eV, at Γ. Without the coupling the band gap is 3.67 eV. The change that the coupling makes was found on a coarser k-mesh. Here k is in the reciprocal axes of the conventional cell."]}, "run_times": {"this_calculation": ["r²SCAN DFPT permittivity and Born charges with their ground state (30 atoms, 36 k-points, further k-points of its own for the field's response): 38 s on 16 vCPUs (AMD EPYC).", "RPA@r²SCAN dielectric matrix at one q-point with its ground state (30 atoms, 4 k-points, 2,066 empty bands, 150 eV screening cutoff): 1.9 min on 16 vCPUs (AMD EPYC).", "DD-RSH-CAM single point, 2 runs (30 atoms): 45 s (9 k-points) and 2.0 min (36 k-points) on 16 vCPUs (AMD EPYC).", "DD-RSH-CAM's screened stand-in single point with band energies, 2 runs (30 atoms): 2.6 min (9 k-points, bands at 7 k-points) and 4.9 min (36 k-points, bands at 6 k-points) on 16 vCPUs (AMD EPYC).", "DD-RSH-CAM+SOC single point (30 atoms, 9 k-points): 2.6 min on 32 vCPUs (AMD EPYC).", "DD-RSH-CAM's screened stand-in+SOC single point with band energies (30 atoms, 9 k-points, bands at 2 k-points): 7.0 min on 32 vCPUs (Intel Xeon).", "Together these used 8.5 vCPU-hours."]}}